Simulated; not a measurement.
{"formula": "Fr2NaGaF6", "space_group": "R-3m", "property": "refractive index and optical absorption", "method": {"name": "r²SCAN by independent particles, moved to HSE06's gap, without excitons, local fields, phonons or spin–orbit coupling", "program": "dft", "known_error": "In our tests on 54 crystals with direct gaps over 1.2 eV, it missed the refractive index measured below the gap by 3% on average, while Abbe numbers were about a quarter too high, and absorption near the edge was often only half the measured."}, "notes": ["The onsets rest on HSE06's gap, which is too narrow in such halides, and leave out excitons, which lower a real edge and so take back part of that error. In our tests on five, that gap lay from 1.5 eV under the measured edge of absorption to 0.3 above it.", "The remaining notes are on the crystal's structure and ground state.", "Nearly all the compounds of Fr from which the hull is built are copies of like elements' compounds, so a missing competing phase is likelier than usual.", "The gap of a halide in r²SCAN is typically 25 to 35% too narrow, by our tests.", "With spin–orbit coupling a gap in r²SCAN is usually too narrow, so it needn't be nearer the real one than the gap without."], "caution": "Some of these results are doubtful; see the notes after them.", "values": {"refractive_index_at_long_wavelengths": 1.53, "electronic_permittivity": 2.35, "refractive_index_at_589_nm": 1.54, "birefringence_at_long_wavelengths": 0.0, "birefringence_at_589_nm": 0.001, "abbe_number": 87, "onset_of_direct_absorption_at_1_per_μm_eV": 8.06, "onset_above_band_gap_eV": 0.09, "onset_of_direct_absorption_at_10_per_μm_eV": 8.76, "direct_absorption_at_589_nm_per_μm": 0, "efficiency_of_an_ideal_solar_cell_0.5_μm_thick_by_direct_absorption_percent": 0.0}, "structure": {"cell": {"a": 6.337, "c": 30.437}, "sites": [["Fr", "6c", 0, 0, 0.128], ["Fr", "6c", 0, 0, 0.2819], ["Na", "6c", 0, 0, 0.4029], ["Ga", "3a", 0, 0, 0], ["Ga", "3b", 0, 0, 0.5], ["F", "18h", 0.1382, 0.8618, 0.4622], ["F", "18h", 0.1441, 0.8559, 0.0356]], "relaxed_in": "r²SCAN", "starting_structure": "a guess, made by putting other elements into another crystal's structure, with its cell estimated from like compounds, by learned potentials and a fit to DFT's volumes"}, "ground_state": {"method": "r²SCAN", "program": "dft", "energy_above_hull_meV_per_atom": 0, "magnetic_order": "none"}, "notes_on_the_results": {"notes": ["Every transition is moved up by 1.16 eV, which makes the least direct gap 8.03 eV, as in HSE06. The band gap in HSE06 is 7.97 eV, and without phonons nothing is absorbed between the two.", "The transition across r²SCAN's least direct gap, at Γ, is allowed: its Kane energy 2|p|²/m is 3.71 eV, as a mean over polarisations (5.6 across c and 0.00 along c). That is summed over the 5 transitions within about 0.03 eV of the lowest.", "Some polarisation reaches 1 per μm at 8.04 eV, and at 8.18 eV all of them do, a spread of 0.14 eV. By axis, it is first reached at 8.04 eV across c and 8.18 eV along c.", "Up to 15 eV, the mean ε₂, smoothed by 0.1 eV, has peaks of 1.2 at 10.1 eV, 2.5 at 12.2 eV and 4.0 at 14.7 eV.", "Spin–orbit coupling, which is left out, narrows the least direct gap by 0.59 eV, and may move the onsets by as much."]}, "run_times": {"this_property": ["HSE06 single point with band energies (20 atoms, 25 k-points, bands at 4 k-points): 28 s on 32 vCPUs (Intel Xeon).", "r²SCAN single point with independent-particle optics, 2 runs (20 atoms, 49 k-points): 35 s (1 k-point for the optics, 52 empty bands) and 9.7 min (81 empty bands, k·p interpolation between the k-points) on 4 vCPUs (Intel Xeon).", "Together these used 56 vCPU-minutes."]}}